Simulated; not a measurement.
{"formula": "Nb3Al2C", "space_group": "P4_132", "property": "core-level shift in X-ray photoemission", "of": {"line": "C 1s", "reference": "graphite, in space group 194"}, "method": {"name": "r²SCAN without spin–orbit coupling, with a core electron lifted to the Fermi level on one atom in a supercell of 48 atoms, and the valence electrons relaxed (ΔSCF). Our own script subtracts the reference crystal's result", "program": "VASP 6.6.1", "known_error": "In our tests on 43 lines of metals it missed the measured shifts by 0.3 eV on average, and Pd's and Pt's in intermetallics were about 0.6 too high."}, "notes": ["A positive shift is a higher binding energy than the reference's. The initial-state part is from the level's depth in the ground state, and the screening part is positive where the hole is screened less well than in the reference. Satellites, vibrations and surfaces are left out.", "The level's depth is from the crystal's own cell, and the screening part from two runs of the supercell with the same settings, with the hole and without. There the hole's atom is a species of its own, and the others may have softer PAW files.", "The reference was calculated at its measured structure."], "structure": {"cell": {"a": 7.095}, "sites": [["Nb", "12d", 0.125, 0.2056, 0.4556], ["Al", "8c", 0.0708, 0.0708, 0.0708], ["C", "4a", 0.375, 0.375, 0.375]], "relaxed_in": "r²SCAN", "starting_structure": "a calculated one from the Materials Project"}, "values": {"binding_energy_from_the_fermi_level_eV": 282.27, "binding_energy_shift_eV": -2.13, "initial_state_part_eV": -0.84, "screening_part_eV": -1.29, "counted_from": "the Fermi level", "reference_counted_from": "the Fermi level"}, "ground_state": {"method": "r²SCAN", "program": "our DFT code", "energy_above_hull_meV_per_atom": 0, "magnetic_order": "none"}, "run_times": {"this_property": ["VASP, r²SCAN ground state with its core levels, 2 runs: 23 s (4 atoms, 7,290 k-points) and 2.0 min (24 atoms, 256 k-points) on 16 vCPUs (AMD EPYC).", "VASP, r²SCAN ΔSCF core-level binding energy from a ground state and a core-hole run, 2 runs: 6.3 min (96 atoms, 48 k-points) and 13 min (48 atoms, 3×3×3 k-mesh) on 16 vCPUs (AMD EPYC).", "Together these used 5.8 vCPU-hours.", "Its runs, timed or not, include those on its reference."]}}